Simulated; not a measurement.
{"formula": "Ti4NiIr3", "space_group": "I4/mmm", "property": "magnetic ground state among collinear orders", "method": {"name": "r²SCAN", "program": "dft", "known_error": "On metals of V to Ni other than oxides and halides in our tests, it told rightly whether a magnet has a net moment or is an antiferromagnet in 82 of 96, made strong magnets' net moments 14% too large on average, and gave moments to 13 of 22 that have no magnetic order. Its competing phases and elements may have used any of our builds. Put on one zero, their energies agreed within 0.13 meV per atom in nine of ten, but about one magnetic run in fifty ended in another state."}, "notes": ["The moments are spins alone, and a site's is that within a sphere whose radius is about 0.4 of its atom's shortest bond.", "A label such as Ir1 counts that element's sites, in the structure's order.", "The values with spin–orbit coupling rest on a further run, with no atom moved and the spins started along c. All the others leave it out.", "Plain r²SCAN's moments in the antiferromagnetic metals that we tested were about right where the measured ones are large, but 1 to 2 μB too high where those are about 2 μB or less. Plain r²SCAN also gives moments, small or large, to many metals that have no magnetic order."], "caution": "Some of these results are doubtful; see the notes after them.", "values": {"magnetic_order": "antiferromagnetic", "kind_of_order_is_decided_in_this_method": false, "net_moment_μB_per_formula_unit": 0.0, "site_moments_μB": {"Ti": [0.2, -0.2], "Ni": [0.36, -0.36], "Ir1": [0.05, -0.05]}, "with_spin_orbit": {"sizes_of_spin_moments_μB": {"Ti": 0.18, "Ni": 0.36}}, "without_it_on_the_same_k_points": {"sizes_of_spin_moments_μB": {"Ti": 0.2, "Ni": 0.37}}, "list_of_orders": [{"order": "the ground state's order (spins opposed in all of the Ti–Ti pairs at 3.44 Å)", "energy_meV_per_magnetic_atom": -0.1}, {"order": "parallel spins", "energy_meV_per_magnetic_atom": 0}, {"order": "no moments", "energy_meV_per_magnetic_atom": 0.7}]}, "structure": {"cell": {"a": 4.144, "c": 13.539}, "sites": [["Ti", "8g", 0, 0.5, 0.123], ["Ni", "2a", 0, 0, 0], ["Ir", "2b", 0, 0, 0.5], ["Ir", "4e", 0, 0, 0.2477]], "relaxed_in": "r²SCAN", "starting_structure": "a calculated one from the Alexandria database"}, "ground_state": {"method": "r²SCAN", "program": "dft", "energy_above_hull_meV_per_atom": 47}, "notes_on_the_results": {"notes": ["By their coarse meshes of k-points, the list's energies can be several meV off.", "The magnetic order is undecided, since the lowest states are too close to rank with confidence. One of them has a net moment of 1.0 μB per formula unit, and the values are for another. Spins are parallel out to 3.33 Å, and opposed in all of the Ti–Ti pairs at 3.44 Å and in none of the Ni–Ni pairs at 4.14 Å. The spins form (001) layers 1.7 to 3.4 Å apart, three up and three down. DFT often gives a metal weak moments that the real one lacks, so this one's may not be real.", "This is the lowest state found from 14 collinear starts. The list's distances and energies, per Ti or Ni atom, are from rougher runs with fewer k-points, on the structure relaxed from parallel spins. With the full k-points, and relaxed only where that promised a gain, this state lies 0.5 meV per Ti or Ni atom below parallel spins. Relaxing this order promised next to no gain, so its structure is the one to which the parallel start relaxed."]}}